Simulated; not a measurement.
{"material": "amorphous SiO₂/largely crystalline HfO₂ with an oxide layer of 75% Po and 25% In", "family": "dipole layers between amorphous silica and largely crystalline hafnia", "design": {"dopant": "Po", "codopant": "In", "share": 25}, "added_cations_1e14_per_cm2": {"In": 1.81, "Po": 5.44}, "method": "Learned potentials made this structure. NEP89 quenched the two films, and PET-MAD relaxed them, and then, with every mass set to 25 u, melted the middle of the stack at 5000 K, held it at 3200 K for 4.5 ps, cooled it to 1400 K in 9 ps and then to 100 K, and relaxed it. r²SCAN at 500 eV (PAW, Γ point, dipole correction) then relaxed it for up to 12 steps, towards 0.12 eV/Å. Atoms tagged 0 stayed where the potentials put them, and those tagged 2 moved as one body. The undoped stacks' and crystalline oxides' values were calculated beforehand in the DFT code, with the same PAW files. A threshold shift is the vacuum step of a blank, which is the same stack with a layer of HfO₂, less this stack's.", "check_against_measurements": "This method missed its check: for six elements, differences between mean shifts were 0.32 V off, where 0.25 was allowed and predicting no change gives 0.44. That supports a large change's direction, and not its size. The other quantities are unchecked. No measured shift was compared for In. No measured shift was compared for Po.", "limits": "There is no silicon channel, gate metal or fixed charge, and the layer was put at the interface by hand. The potentials have no explicit long-range electrostatics. PET-MAD's energies favour large dipoles more than r²SCAN's do, so it probably exaggerates differences between layers. The slab's free faces can set its gap. The melt's height is fixed by an assumed volume for each oxide, which the added thickness mostly repeats.", "note": "This is one small glass. Its step scatters from glass to glass by 0.6 to 1.2 V, depending on the layer, so only the mean of many is a prediction. A state's shares are as the DFT code divides it among the atoms, and another division would give other shares.", "zero_of_the_shifts": "The blank only adds HfO₂ to HfO₂, which should shift nothing, yet its vacuum step lies 0.26 ± 0.05 V from that of the stack with no layer, for an unknown cause. So the zero of these shifts is unsure by about that much, and those from the blank were mostly more negative than the measured ones.", "threshold_shift_of_all_cells_V": {"mean": -0.716, "standard_error": 0.068, "cells": 125, "mean_from_the_stack_with_no_layer": -0.455}, "r2SCAN": {"vacuum_step_hafnia_less_silica_eV": -0.31, "slab_gap_eV": 2.921, "highest_filled_state_shares": {"Si": 0.04, "O": 0.96, "Hf": 0.0, "In": 0.0, "Po": 0.0}, "lowest_empty_state_shares": {"Si": 0.01, "O": 0.49, "Hf": 0.04, "In": 0.02, "Po": 0.44}, "threshold_shift_V": -0.087, "largest_force_left_eV_per_angstrom": 0.196, "dopants": {"In": {"effective_coordination_number": 4.6, "oxygen_bond_angstrom": 2.138, "share_of_its_oxygens_on_Si": 0.1, "share_of_its_oxygens_on_Hf": 0.9}, "Po": {"effective_coordination_number": 3.86, "oxygen_bond_angstrom": 2.103, "share_of_its_oxygens_on_Si": 0.48, "share_of_its_oxygens_on_Hf": 0.52}}, "Si_O_Si_bridges": 40, "oxygens_on_one_Si": 17, "O_O_bonds": 0}, "structure_from_the_learned_potentials": {"cell_angstrom": [10.5, 10.5, 30.0], "elements": "Si O O Si Si Si Si O O Si Si O Si O O O O O O Si O O Si O O O O Si O Si O Si O O O O O O Si O O O Si O Si O Si Si O Si O Si Si O O Si O O O O O O O Si O Si O O O O O O O O O O Hf O O O O O O Hf Hf O Hf Hf Hf Hf O Hf O O Hf Hf Hf O O O O O O Hf Hf O O O O O O O Hf O O Hf O O O O O Hf O Hf O O O O O O O Hf O Hf O Hf Hf O O O Hf O Hf Hf O O In Po Po O O Po O O Po O O O Po O O O O O In Po O", "tags": "11100111110010101000110110011010100010101011100001110010100110110111010111121121121111111211121121112122112111212211122121112212122112112111221111111111111111111111111", "positions_angstrom": [[9.87, 0.717, 11.031], [3.535, 5.381, 9.807], [2.098, 8.988, 11.107], [3.596, 3.694, 6.406], [5.059, 10.08, 8.226], [7.117, 2.146, 11.751], [2.727, 5.697, 15.603], [8.571, 5.82, 11.17], [8.337, 1.092, 11.35], [1.018, 8.877, 12.287], [6.963, 6.134, 7.993], [6.933, 4.547, 8.284], [6.458, 4.38, 16.476], [4.485, 0.013, 5.015], [5.738, 1.31, 11.201], [4.47, 0.942, 7.529], [0.302, 1.98, 11.391], [0.477, 1.61, 7.673], [4.698, 9.013, 7.078], [1.615, 8.083, 6.864], [8.826, 5.331, 19.981], [10.296, 6.056, 9.141], [4.222, 6.594, 6.359], [0.289, 4.629, 11.539], [9.175, 3.826, 9.641], [10.227, 4.294, 7.015], [6.672, 10.283, 8.392], [3.65, 9.523, 11.031], [7.941, 3.496, 12.513], [5.058, 1.201, 6.012], [10.317, 3.065, 13.809], [3.952, 9.093, 5.614], [10.058, 0.101, 9.546], [4.401, 7.62, 5.078], [2.312, 8.982, 5.655], [0.42, 6.954, 6.792], [1.323, 3.4, 16.385], [8.428, 6.353, 7.29], [3.079, 3.942, 9.264], [5.656, 6.439, 7.101], [0.128, 7.496, 12.095], [4.059, 3.789, 7.953], [4.262, 1.884, 11.407], [3.469, 2.691, 10.258], [7.669, 3.45, 9.169], [4.502, 2.638, 5.562], [7.608, 0.792, 7.493], [0.862, 3.185, 7.49], [8.03, 2.126, 8.365], [3.349, 4.27, 13.073], [3.495, 0.476, 11.81], [9.822, 5.102, 10.352], [9.959, 5.845, 7.531], [2.048, 3.235, 6.39], [9.196, 8.552, 14.406], [10.395, 0.1, 7.926], [6.441, 6.775, 9.439], [1.39, 3.783, 8.916], [3.802, 5.15, 5.757], [4.175, 9.799, 9.53], [4.554, 8.299, 11.572], [8.996, 0.065, 7.064], [6.069, 5.947, 16.624], [0.544, 3.253, 12.367], [0.916, 9.347, 7.665], [7.658, 5.052, 12.385], [6.791, 3.232, 10.47], [3.615, 5.628, 12.351], [6.688, 1.162, 6.177], [1.608, 8.821, 13.813], [2.917, 7.122, 7.273], [4.473, 3.033, 12.656], [3.999, 10.41, 21.034], [1.569, 0.838, 20.785], [9.505, 10.204, 20.14], [6.876, 0.291, 24.985], [4.895, 6.412, 10.871], [7.727, 7.307, 18.445], [8.806, 6.068, 23.345], [9.45, 6.766, 16.534], [5.65, 9.003, 16.59], [10.07, 4.027, 22.603], [0.167, 10.339, 15.719], [8.731, 3.453, 18.911], [6.772, 6.16, 20.03], [6.39, 4.386, 19.313], [6.314, 0.169, 17.539], [4.92, 8.757, 20.315], [0.196, 2.342, 21.335], [5.404, 5.868, 23.854], [9.444, 7.613, 21.11], [5.632, 2.432, 22.148], [6.209, 5.637, 12.126], [3.717, 9.459, 23.813], [0.298, 8.202, 15.824], [10.477, 5.906, 21.938], [7.743, 7.646, 22.638], [3.957, 2.489, 20.867], [1.371, 0.342, 17.992], [8.322, 5.992, 13.618], [6.788, 4.869, 24.828], [1.142, 3.978, 20.583], [0.508, 7.568, 23.108], [5.636, 9.91, 23.794], [2.913, 0.515, 19.264], [6.735, 8.152, 21.044], [7.55, 2.734, 22.895], [6.493, 5.921, 22.067], [6.815, 1.286, 15.886], [2.205, 8.565, 16.374], [2.128, 2.531, 22.729], [1.142, 6.076, 15.246], [2.88, 0.602, 22.557], [6.202, 7.938, 23.965], [2.725, 5.479, 17.243], [7.645, 0.675, 20.403], [3.365, 9.006, 18.958], [6.522, 0.323, 22.177], [4.762, 4.154, 22.831], [5.108, 6.983, 19.263], [3.65, 6.599, 24.356], [2.925, 4.073, 21.727], [7.913, 4.067, 17.098], [9.801, 6.735, 18.64], [8.685, 9.325, 23.256], [10.029, 0.859, 22.7], [8.036, 1.318, 18.445], [9.041, 2.455, 24.934], [6.8, 1.541, 13.367], [1.977, 5.694, 22.322], [4.597, 1.345, 23.381], [9.904, 0.127, 18.173], [8.762, 2.419, 20.717], [8.318, 0.983, 23.815], [1.111, 6.446, 19.484], [10.307, 9.342, 22.042], [8.443, 4.11, 24.029], [10.5, 2.421, 18.96], [10.222, 4.768, 17.927], [5.268, 3.426, 17.019], [2.6, 7.726, 23.112], [1.595, 9.658, 22.861], [4.782, 3.109, 19.02], [1.612, 4.064, 18.572], [3.759, 6.853, 15.144], [3.369, 0.57, 15.368], [3.072, 6.856, 18.855], [8.79, 0.65, 15.026], [3.536, 8.932, 14.941], [3.435, 4.7, 19.675], [9.603, 2.079, 16.247], [5.408, 2.255, 14.696], [10.329, 10.025, 12.107], [10.38, 8.614, 17.891], [7.295, 7.566, 16.441], [6.489, 9.881, 19.35], [2.099, 3.334, 12.695], [6.495, 4.001, 14.868], [10.081, 4.224, 15.646], [4.716, 1.06, 18.289], [6.232, 2.098, 20.236], [2.786, 2.488, 18.408], [8.329, 9.938, 16.729], [3.74, 7.676, 21.538], [1.689, 1.365, 16.183], [8.685, 7.779, 12.603], [3.294, 4.398, 14.717]]}, "structure_after_r2SCAN": {"cell_angstrom": [10.5, 10.5, 30.0], "elements": "Si O O Si Si Si Si O O Si Si O Si O O O O O O Si O O Si O O O O Si O Si O Si O O O O O O Si O O O Si O Si O Si Si O Si O Si Si O O Si O O O O O O O Si O Si O O O O O O O O O O Hf O O O O O O Hf Hf O Hf Hf Hf Hf O Hf O O Hf Hf Hf O O O O O O Hf Hf O O O O O O O Hf O O Hf O O O O O Hf O Hf O O O O O O O Hf O Hf O Hf Hf O O O Hf O Hf Hf O O In Po Po O O Po O O Po O O O Po O O O O O In Po O", "tags": "11100111110010101000110110011010100010101011100001110010100110110111010111121121121111111211121121112122112111212211122121112212122112112111221111111111111111111111111", "positions_angstrom": [[9.935, 0.714, 11.013], [3.567, 5.368, 9.823], [2.12, 8.999, 11.018], [3.596, 3.694, 6.406], [5.059, 10.08, 8.226], [7.164, 2.136, 11.727], [2.989, 5.738, 15.584], [8.65, 5.841, 11.186], [8.414, 1.126, 11.309], [1.08, 8.872, 12.229], [6.963, 6.134, 7.993], [6.933, 4.547, 8.284], [6.699, 4.354, 16.442], [4.485, 0.013, 5.015], [5.784, 1.28, 11.164], [4.47, 0.942, 7.529], [0.425, 1.937, 11.362], [0.477, 1.61, 7.673], [4.698, 9.013, 7.078], [1.615, 8.083, 6.864], [9.125, 5.224, 19.916], [10.314, 6.042, 9.139], [4.222, 6.594, 6.359], [0.328, 4.569, 11.526], [9.171, 3.819, 9.648], [10.227, 4.294, 7.015], [6.672, 10.283, 8.392], [3.673, 9.518, 11.021], [7.975, 3.51, 12.475], [5.058, 1.201, 6.012], [10.328, 2.958, 13.776], [3.952, 9.093, 5.614], [10.091, 0.075, 9.542], [4.401, 7.62, 5.078], [2.312, 8.982, 5.655], [0.42, 6.954, 6.792], [1.547, 3.308, 16.31], [8.428, 6.353, 7.29], [3.088, 3.937, 9.271], [5.656, 6.439, 7.101], [0.21, 7.475, 12.081], [4.059, 3.789, 7.953], [4.315, 1.864, 11.395], [3.489, 2.685, 10.272], [7.668, 3.451, 9.166], [4.502, 2.638, 5.562], [7.608, 0.792, 7.493], [0.862, 3.185, 7.49], [8.03, 2.126, 8.365], [3.447, 4.224, 13.091], [3.541, 0.46, 11.813], [9.859, 5.076, 10.349], [9.959, 5.845, 7.531], [2.048, 3.235, 6.39], [9.416, 8.513, 14.405], [10.395, 0.1, 7.926], [6.447, 6.764, 9.447], [1.39, 3.783, 8.916], [3.802, 5.15, 5.757], [4.205, 9.778, 9.532], [4.554, 8.294, 11.607], [8.996, 0.065, 7.064], [6.277, 5.905, 16.62], [0.6, 3.201, 12.366], [0.916, 9.347, 7.665], [7.726, 5.072, 12.398], [6.785, 3.236, 10.468], [3.702, 5.583, 12.358], [6.688, 1.162, 6.177], [1.77, 8.84, 13.708], [2.917, 7.122, 7.273], [4.528, 2.98, 12.661], [4.32, 10.279, 21.008], [1.872, 0.712, 20.759], [9.807, 10.121, 20.105], [7.176, 0.157, 24.947], [4.93, 6.406, 10.888], [8.034, 7.211, 18.43], [9.106, 5.934, 23.307], [9.741, 6.676, 16.489], [6.012, 8.92, 16.592], [10.37, 3.893, 22.565], [0.448, 10.41, 15.704], [9.02, 3.325, 18.845], [7.091, 6.026, 19.996], [6.697, 4.267, 19.239], [6.634, 0.098, 17.506], [5.257, 8.641, 20.275], [0.496, 2.219, 21.352], [5.703, 5.734, 23.816], [9.752, 7.494, 21.076], [5.926, 2.312, 22.132], [6.301, 5.727, 12.157], [4.016, 9.325, 23.775], [0.54, 8.142, 15.779], [10.769, 5.79, 21.918], [8.042, 7.512, 22.6], [4.232, 2.343, 20.802], [1.705, 0.186, 17.997], [8.448, 5.985, 13.633], [7.088, 4.735, 24.79], [1.465, 3.788, 20.502], [0.808, 7.434, 23.07], [5.936, 9.776, 23.756], [3.242, 0.398, 19.263], [7.047, 8.016, 21.001], [7.85, 2.6, 22.857], [6.806, 5.78, 22.019], [7.01, 1.225, 15.827], [2.45, 8.623, 16.26], [2.428, 2.397, 22.691], [1.441, 6.183, 15.219], [3.18, 0.468, 22.519], [6.501, 7.804, 23.927], [2.976, 5.446, 17.21], [7.942, 0.577, 20.387], [3.697, 8.901, 18.914], [6.821, 0.189, 22.139], [5.062, 4.02, 22.793], [5.429, 6.869, 19.231], [3.949, 6.465, 24.318], [3.216, 3.94, 21.684], [8.185, 4.099, 17.035], [10.101, 6.638, 18.587], [8.984, 9.191, 23.218], [10.328, 0.725, 22.662], [8.3, 1.253, 18.422], [9.34, 2.321, 24.896], [6.886, 1.504, 13.313], [2.276, 5.56, 22.284], [4.896, 1.211, 23.343], [10.227, 0.081, 18.159], [9.095, 2.33, 20.652], [8.618, 0.849, 23.777], [1.394, 6.312, 19.455], [10.61, 9.215, 22.012], [8.742, 3.976, 23.992], [10.775, 2.264, 18.798], [10.505, 4.653, 17.867], [5.545, 3.352, 16.988], [2.899, 7.592, 23.074], [1.894, 9.524, 22.823], [5.101, 3.001, 18.993], [1.902, 3.947, 18.49], [4.058, 6.872, 15.125], [3.717, 0.521, 15.281], [3.378, 6.73, 18.91], [9.086, 0.657, 15.035], [3.705, 8.895, 14.772], [3.736, 4.573, 19.612], [9.708, 2.129, 16.261], [5.619, 2.246, 14.717], [10.372, 10.007, 12.091], [10.651, 8.534, 17.833], [7.548, 7.476, 16.46], [6.81, 9.793, 19.316], [2.135, 3.352, 12.783], [6.725, 3.981, 14.841], [10.276, 4.123, 15.678], [5.036, 0.975, 18.267], [6.544, 2.007, 20.228], [3.079, 2.367, 18.268], [8.647, 9.932, 16.686], [4.016, 7.551, 21.468], [2.112, 1.302, 16.276], [8.808, 7.742, 12.642], [3.506, 4.401, 14.724]]}, "run_times": ["melt and quench of 2 cells with the learned potential PET-MAD, 64 runs (167 atoms): 2,156 to 4,934 s each on 4 vCPUs (AMD EPYC, Intel Xeon).", "r²SCAN relaxation, 125 runs (167 atoms): 555 to 2,486 s each on 16 vCPUs (AMD EPYC, Intel Xeon).", "HSE06 single point, 4 runs (167 atoms): 668 to 1,699 s each on 16 vCPUs (AMD EPYC, Intel Xeon)."]}